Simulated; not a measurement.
{"formula": "Au4Zn3Ga", "space_group": "I4/mmm", "property": "plasma frequency and Fermi velocity", "method": {"name": "r²SCAN", "program": "The DFT code and BoltzTraP2 26.3.1", "known_error": "In our tests on 28 metals, its plasma frequencies missed the measured ones by 13% in the median and were mostly too high, most of all in the magnets Fe and FeSn, at 1.7 and 2.6 times the measured."}, "notes": ["BoltzTraP2 interpolated the bands from 2616 irreducible k-points. The sums over the Fermi surface are at 300 K, without spin–orbit coupling. The plasma frequency is Drude's, unscreened. All electrons are taken to have one mean free path λ, which isn't calculated. Correlations that make electrons heavier are left out."], "values": {"plasma_frequency_eV": 8.08, "rms_fermi_velocity_1e5_m_per_s": 13.4, "resistivity_times_mean_free_path_1e-16_ohm_m2": 10.4, "lowest_plasma_frequency_eV": 7.02, "highest_plasma_frequency_eV": 8.56, "resistivity_times_mean_free_path_along_best_axis_1e-16_ohm_m2": 9.57, "resistivity_times_mean_free_path_along_worst_axis_1e-16_ohm_m2": 12.8}, "structure": {"cell": {"a": 4.419, "c": 13.009}, "sites": [["Au", "8g", 0, 0.5, 0.1262], ["Zn", "2a", 0, 0, 0], ["Zn", "4e", 0, 0, 0.2484], ["Ga", "2b", 0, 0, 0.5]], "relaxed_in": "r²SCAN", "starting_structure": "a calculated one from the Alexandria database"}, "ground_state": {"method": "r²SCAN", "program": "dft", "energy_above_hull_meV_per_atom": 62, "magnetic_order": "none"}, "notes_on_the_results": {"notes": ["The plasma frequency is 8.56 eV in the ab plane and 7.02 along c, with a root mean square of 8.08. On their own k-mesh, these sums have 0.22 states per eV and atom at the Fermi level.", "The resistivity times λ is 9.57 × 10⁻¹⁶ Ω m² in the ab plane and 12.8 along c, with a harmonic mean of 10.4."]}, "run_times": {"this_property": ["r²SCAN single point with band energies, 2 runs (8 atoms, 400 k-points): 13 s (bands at 65 k-points) and 21 s (bands at 161 k-points) on 4 vCPUs (AMD EPYC).", "r²SCAN single point with band energies, 8 runs (8 atoms, 400 k-points): from 14 s (bands at 320 k-points) to 19 s (bands at 1,308 k-points) on 16 vCPUs (AMD EPYC), summing to 2.2 min.", "BoltzTraP2, band interpolation and Boltzmann transport, 5 runs (8 atoms, 6 bands): from 11 s (65 irreducible k-points) to 47 s (2,616 irreducible k-points) on 4 vCPUs (Intel Xeon), summing to 96 s.", "Together these used 44 vCPU-minutes."]}}